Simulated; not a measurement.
{"formula": "Sc3IrSi3", "space_group": "C2/m", "property": "orbital make-up of the electronic states", "method": {"name": "r²SCAN, with Löwdin's projections of the states", "program": "our DFT code", "known_error": "In our tests on 61 crystals, our DFT code and VASP agreed within 0.05 eV on a centre and 1 point on a share nine times in ten, but another choice of orbitals often changes a share by 10 to 60% of itself, and typically moves a centre by 0.1 eV, or by 0.3 for an early metal's d and 0.7 for a metal's p."}, "notes": ["Our DFT code projects the states on free atoms' orbitals, made orthogonal by Löwdin's method, and our own script averages over energy, so counts and shares are approximate.", "A shell's centre is the mean energy of the middle 80% of its filled states, over all its element's atoms, and its marks are the means around their 10% and 90% points. Its count includes its share of the bonds, so a formally empty shell has one too.", "Energies are from the Fermi level, and states are counted down to −12 eV, or −17 for Sc 3d and Si 3p. A shell may have gaps between its marks, so its centre is a mean and needn't be a level. Weight in a distant band can pull a mark far out, and the centre too.", "Densities of states are of both spins, and are converged to about 5%, except beside narrow peaks and in dips. Those at the Fermi level are averaged over about 0.1 eV, so beside a steep edge they take in its tail.", "The rest of the states lies in shells that aren't named, such as most elements' outer s, or in no orbital, as between the atoms. Most metals' empty p shells aren't projected on, so their neighbours' counts and shares take in part of that weight.", "The d shell of Sc is wide enough to take in part of the neighbours' states, so its weight in the filled states and at the Fermi level can be too high.", "These states are calculated without spin–orbit coupling, which would split Ir 5d."], "caution": "The crystal's structure or ground state is in some doubt; see the notes after the results.", "structure": {"cell": {"a": 10.038, "b": 4.038, "c": 12.824, "beta": 110.59}, "sites": [["Sc", "4i", 0.0187, 0, 0.3735], ["Sc", "4i", 0.1011, 0, 0.9213], ["Sc", "4i", 0.239, 0, 0.2258], ["Ir", "4i", 0.2549, 0, 0.5883], ["Si", "4i", 0.373, 0, 0.4531], ["Si", "4i", 0.3827, 0, 0.9257], ["Si", "4i", 0.4614, 0, 0.7644]], "relaxed_in": "r²SCAN", "starting_structure": "a calculated one from the Alexandria database"}, "values": {"filled_shells": {"Sc 3d": {"electrons_per_atom": 1.9, "centre_eV": -1.99, "lower_mark_eV": -6.2, "upper_mark_eV": -0.3}, "Ir 5d": {"electrons_per_atom": 8.1, "centre_eV": -3.67, "lower_mark_eV": -6.0, "upper_mark_eV": -1.5}, "Si 3p": {"electrons_per_atom": 3.1, "centre_eV": -3.48, "lower_mark_eV": -6.9, "upper_mark_eV": -1.2}}, "states_at_the_fermi_level_per_eV_per_atom": 0.45, "mean_states_per_eV_per_atom_in_ranges_from_the_fermi_level": {"−1.5 to 0 eV": 0.48, "−0.3 to 0 eV": 0.48, "0 to 0.3 eV": 0.43, "0 to 1.5 eV": 0.49}, "shares_at_the_fermi_level_percent": {"Sc 3d": 60, "Si 3p": 18, "Ir 5d": 14, "the rest": 8}, "states_at_the_fermi_level_per_eV_per_atom_of_its_element": {"Sc 3d": 0.63, "Ir 5d": 0.43, "Si 3p": 0.19}}, "ground_state": {"method": "r²SCAN", "program": "our DFT code", "energy_above_hull_meV_per_atom": 37, "magnetic_order": "none"}, "notes_on_the_results": {"notes": ["Within 1.5 eV of the Fermi level the density of states, per eV and atom and averaged over about 0.1 eV, is highest (0.78) at −0.40 eV. Within 1.5 eV of the Fermi level it is lowest (0.27) at −0.70 eV.", "The remaining notes are on the crystal's structure and ground state.", "The crystal lies 37 meV per atom above another structure of this formula, one from the Materials Project in space group Pnma."]}, "run_times": {"this_property": ["Our DFT code, r²SCAN single point with density of states (14 atoms, 10×10×10 k-mesh, 18×18×18 k-mesh for the density of states): 3.7 min on 16 vCPUs (AMD EPYC)."]}}